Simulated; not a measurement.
{"formula": "La2Ag7Al3", "space_group": "P2/m", "property": "electric field gradients and quadrupole couplings", "method": {"name": "r²SCAN", "program": "dft", "known_error": "In our tests on 74 crystals, 83 quadrupole couplings of various elements lay typically 10% from the measured ones, and within 25% four times in five, though small ones can be far off."}, "notes": ["The gradients are for atoms at rest. Vzz is the tensor's principal value of largest size. A coupling is the size of eQVzz/h, for the isotope's tabulated quadrupole moment Q (Stone, IAEA, INDC(NDS)-0833, 2021). A site's number counts its element's sites in the structure's order."], "caution": "Some of these results are doubtful; see the notes after them.", "values": {"sites": {"La": {"Vzz_1e21_V_per_m2": 5.57, "asymmetry": 0.29, "isotope": "139La", "quadrupole_coupling_size_MHz": 27.7, "highest_NQR_line_MHz": 5.89}, "Ag1": {"Vzz_1e21_V_per_m2": 6.8, "asymmetry": 0.19}, "Ag2": {"Vzz_1e21_V_per_m2": 7.49, "asymmetry": 0.21}, "Ag3": {"Vzz_1e21_V_per_m2": 3.1, "asymmetry": 0.72}, "Ag4": {"Vzz_1e21_V_per_m2": -6.92, "asymmetry": 0.44}, "Ag5": {"Vzz_1e21_V_per_m2": -5.94, "asymmetry": 0.5}, "Al1": {"Vzz_1e21_V_per_m2": 0.75, "asymmetry": 0.47, "Vzz_axis": "at 57° to its shortest bond (to Ag)", "isotope": "27Al", "quadrupole_coupling_size_MHz": 2.66, "highest_NQR_line_MHz": 0.768}, "Al2": {"Vzz_1e21_V_per_m2": 0.66, "asymmetry": 0.59, "Vzz_axis": "at 57° to its shortest bond (to Ag)", "isotope": "27Al", "quadrupole_coupling_size_MHz": 2.35, "highest_NQR_line_MHz": 0.666}}}, "structure": {"cell": {"a": 5.678, "b": 4.553, "c": 9.474, "beta": 90.66}, "sites": [["La", "2m", 0.243, 0, 0.7482], ["Ag", "1b", 0, 0.5, 0], ["Ag", "1e", 0.5, 0.5, 0], ["Ag", "1f", 0, 0.5, 0.5], ["Ag", "2m", 0.2535, 0, 0.0943], ["Ag", "2m", 0.2693, 0, 0.4113], ["Al", "1h", 0.5, 0.5, 0.5], ["Al", "2n", 0.2479, 0.5, 0.2489]], "relaxed_in": "r²SCAN", "starting_structure": "a guess, made by putting other elements into another crystal's structure, and relaxing or resizing it with learned potentials"}, "ground_state": {"method": "r²SCAN", "program": "dft", "energy_above_hull_meV_per_atom": 4, "magnetic_order": "none"}, "notes_on_the_results": {"notes": ["At Al1, a coarser mesh of k-points changes the gradient by 5%.", "By Löwdin's projections, Al1's p orbital along the axis of Vzz holds 0.82 electrons, and the two across it 0.90 each on average; Al2's p orbital along the axis of Vzz holds 0.87 electrons, and the two across it 0.94 each on average. These counts move charge from anions to cations, so they compare only between sites with like neighbours, and to about 0.03 electron. In our tests an imbalance of under 0.2 electron followed the gradient poorly.", "At La, Ag1, Ag2, Ag3, Ag4 and Ag5, a coarser mesh of k-points may change the gradient by up to a quarter, or by 0.04 × 10²¹ V/m² where it is small."]}, "run_times": {"this_property": ["r²SCAN single point with electric field gradients, 2 runs (12 atoms): 14 s (378 k-points) and 24 s (792 k-points) on 16 vCPUs (AMD EPYC).", "r²SCAN single point (12 atoms, 378 k-points): 21 s on 16 vCPUs (AMD EPYC).", "Together these used 16 vCPU-minutes."]}}